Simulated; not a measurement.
{"material": "Zr₅Ge₃ on AlN(000-1)", "family": "contacts to nitride semiconductors", "design": {"semiconductor": "AlN", "face": "(000-1)", "contact": "Zr5Ge3"}, "name": "Zr₅Ge₃ on AlN(000-1)", "semiconductor": "AlN", "semiconductor_face": "(000-1)", "contact": "Zr5Ge3", "contact_structure": "Mn₅Si₃ type", "contact_space_group": "P6_3/mcm", "spin": "none, so any magnetic order is left out", "terminating_element": null, "segregated_element": null, "method": "Periodic cells of alternating semiconductor and contact, each with two interfaces and its own orientation of the contact, which takes the strain. The learned potential PET-MAD chose each cell's endings and arrangement. Our DFT code then relaxed all but the semiconductor's middle in r²SCAN (PAW, 480 eV). A barrier joins r²SCAN's Fermi level to the bulk's HSE06 band edges through the electrostatic potential in that middle, with spin–orbit coupling in the valence edge. It is the named face's, and the interface energy is the mean of that face's and the opposite one's. The interface energy is against the bulk semiconductor and the strained contact, whose strain energy is the learned potential's, at the chemical potentials given, which are in the middle of any range that is left free, and against the pure element for any added atoms. That with no reservoir has each cell at the potentials that favour it least, of those that the two crystals allow. A relaxation has settled once its forces are under 0.12 eV/Å and the next step promises under 0.03 eV, or once they are under 0.35 eV/Å and two steps have gained under 0.03 eV.", "check_against_measurements": {"summary": "This method failed its comparison with measurements on such contacts. Against published electron barriers of 13 contacts on GaN and AlN, it was 1.16 eV off (root mean square), though studies of n-type and p-type layers differ by more than that among themselves. Within one study, the difference between two contacts was 1.00 eV off, which is worse than the 0.42 eV of predicting none. AlGaN₂, BN, most compounds and interface energies are unchecked. That comparison came before the search was made to favour stoichiometric faces, and a rerun of most of its cases was still worse than predicting none. The calculated gaps of GaN and AlN are 3.15 and 5.61 eV, against a measured 3.43 (Liu et al., MRS Proceedings) and 6.02 (Physical Review B 82, 075208, 2010). So these values are this method's, and aren't known to be a real contact's.", "properties": {}}, "notes": ["with one cell, the barrier is that of the arrangement found, and another search could give a different one", "on this polar face the barrier is rough, as the potential's slope in the semiconductor's middle is followed in a straight line to the face", "every interface is clean and at 0 K; the search lets the outer 3 to 4 Å of each crystal mix, which for a reactive metal can take up most or all of the contact, as that may be only 11 Å thick", "the search is short and can miss the lowest arrangement, and the barriers have no image lowering or band bending", "the k-mesh is shifted to leave out the zone's centre, so states at a band's very edge aren't sampled; a negative barrier means that the Fermi level lies in the band, and its size is rough", "VASP supplied the band edges' small steps from the k-mesh to the true extrema, and the spin–orbit shift", "in choosing the cells, any more or less N than a stoichiometric face has was priced at whichever end of the semiconductor's range of chemical potentials favours it least", "the search could add or remove outer atoms, so the element that meets the contact needn't be the one that usually ends this face"], "electron_barrier_eV": 2.49, "hole_barrier_eV": 3.12, "hse06_band_gap_eV": 5.61, "interface_energy_J_per_m2": 2.15, "interface_energy_with_no_reservoir_J_per_m2": 2.15, "values_are": "means over the cells", "cells_without_a_result": 0, "barrier_standard_error_eV": 0.27, "barrier_standard_error_is": "from the 0.27 eV by which such a contact's cells usually scatter", "chemical_potentials_against_the_elements_eV": {"Al": -1.63, "N": -1.63, "Zr": -0.71, "Ge": -1.18}, "cells": [{"contact_face": "(0001)", "contact_strains_percent": [1.7, 1.7], "area_angstrom2": 58.5, "formula": "Al63Ge15N63Zr25", "electron_barrier_eV": 2.49, "hole_barrier_eV": 3.12, "interface_energy_J_per_m2": 2.15, "rough_electron_barrier_at_the_opposite_face_eV": 1.92, "k_mesh": [4, 4, 1], "largest_force_eV_per_angstrom": 0.079, "relaxation_settled": true, "thickest_mixed_layer_angstrom": 0.0, "contact_atoms": 40, "contact_atoms_over_3.6_angstrom_from_the_semiconductors": 26, "structure_from_the_learned_potential": {"lattice_angstrom": [[6.212, 5.38, 0.0], [-7.765, 2.69, 0.0], [-0.342, -0.463, 36.961]], "species": ["Zr", "Zr", "Zr", "Ge", "Ge", "Ge", "Zr", "Zr", "Zr", "Zr", "Zr", "Ge", "Ge", "Ge", "Al", "Al", "Al", "Al", "Al", "Al", "Al", "N", "N", "N", "N", "N", "N", "N", "Al", "Al", "Al", "Al", "Al", "Al", "Al", "N", "N", "N", "N", "N", "N", "N", "Al", "Al", "Al", "Al", "Al", "Al", "Al", "N", "N", "N", "N", "N", "N", "N", "Al", "Al", "Al", "Al", "Al", "Al", "Al", "N", "N", "N", "N", "N", "N", "N", "Al", "Al", "Al", "Al", "Al", "Al", "Al", "N", "N", "N", "N", "N", "N", "N", "Al", "Al", "Al", "Al", "Al", "Al", "Al", "N", "N", "N", "N", "N", "N", "N", "Al", "Al", "Al", "Al", "Al", "Al", "Al", "N", "N", "N", "N", "N", "N", "N", "Al", "Al", "Al", "Al", "Al", "Al", "Al", "N", "N", "N", "N", "N", "N", "N", "Al", "Al", "Al", "Al", "Al", "Al", "Al", "N", "N", "N", "N", "N", "N", "N", "Zr", "Zr", "Zr", "Zr", "Ge", "Ge", "Ge", "Zr", "Zr", "Zr", "Ge", "Ge", "Ge", "Zr", "Zr", "Zr", "Zr", "Zr", "Ge", "Ge", "Ge", "Zr", "Zr", "Zr", "Zr", "Zr"], "cartesian_positions_angstrom": [[4.269, 4.751, -15.274], [-4.675, 3.99, -15.271], [-1.097, 4.7, -15.286], [-0.68, 7.465, -15.256], [-2.485, 2.245, -15.253], [1.661, 3.732, -15.246], [1.57, 6.278, -13.696], [0.01, 1.792, -13.69], [2.867, 3.401, -12.668], [-1.572, 6.583, -12.673], [-2.809, 3.464, -12.673], [-5.551, 3.322, -12.592], [4.12, 5.839, -12.59], [-0.08, 4.281, -12.59], [-3.101, 5.379, -10.389], [-4.698, 2.685, -10.235], [3.125, 5.417, -10.234], [0.028, 5.345, -10.234], [-0.01, 0.07, -10.202], [1.497, 2.643, -10.202], [-1.482, 2.662, -10.194], [3.084, 3.575, -9.781], [-3.083, 3.57, -9.777], [-1.547, 6.3, -9.776], [1.555, 6.276, -9.67], [-6.222, 3.581, -9.575], [-1.55, 0.906, -9.572], [0.012, 3.578, -9.572], [3.099, 3.579, -7.777], [-3.096, 3.584, -7.776], [-1.555, 6.287, -7.776], [1.554, 6.276, -7.734], [-6.212, 3.583, -7.682], [-1.555, 0.898, -7.68], [0.004, 3.588, -7.68], [-3.105, 5.38, -7.238], [-4.636, 2.691, -7.186], [3.097, 5.359, -7.186], [-0.011, 5.397, -7.186], [-1.563, 2.699, -7.161], [1.567, 2.693, -7.16], [-1.555, 8.055, -7.16], [-4.648, 2.69, -5.26], [-3.105, 5.38, -5.281], [-1.558, 2.695, -5.248], [-0.004, 5.388, -5.26], [-0.0, -0.009, -5.247], [1.562, 2.692, -5.247], [3.102, 5.37, -5.26], [-6.209, 3.582, -4.696], [3.114, 3.583, -4.692], [-3.107, 3.594, -4.692], [-1.559, 6.27, -4.692], [-1.557, 0.895, -4.697], [0.002, 3.59, -4.697], [1.553, 6.276, -4.696], [-6.212, 3.586, -2.781], [3.106, 3.586, -2.781], [-3.106, 3.586, -2.781], [-1.553, 6.276, -2.781], [-1.553, 0.897, -2.781], [0.0, 3.586, -2.781], [1.553, 6.276, -2.781], [-4.659, 2.69, -2.193], [-3.106, 5.38, -2.193], [-1.553, 2.69, -2.193], [0.0, 5.38, -2.193], [0.0, 0.0, -2.193], [1.553, 2.69, -2.193], [3.106, 5.38, -2.193], [-4.659, 2.69, -0.294], [-3.106, 5.38, -0.294], [-1.553, 2.69, -0.294], [0.0, 5.38, -0.294], [0.0, 0.0, -0.294], [1.553, 2.69, -0.294], [3.106, 5.38, -0.294], [-6.212, 3.586, 0.294], [3.106, 3.586, 0.294], [-3.106, 3.586, 0.294], [-1.553, 6.276, 0.294], [-1.553, 0.897, 0.294], [0.0, 3.586, 0.294], [1.553, 6.276, 0.294], [-6.212, 3.586, 2.193], [3.106, 3.586, 2.193], [-3.106, 3.586, 2.193], [-1.553, 6.276, 2.193], [-1.553, 0.897, 2.193], [0.0, 3.586, 2.193], [1.553, 6.276, 2.193], [-4.659, 2.69, 2.781], [-3.106, 5.38, 2.781], [-1.553, 2.69, 2.781], [0.0, 5.38, 2.781], [0.0, 0.0, 2.781], [1.553, 2.69, 2.781], [3.106, 5.38, 2.781], [-4.656, 2.686, 4.673], [-3.108, 5.374, 4.662], [-1.557, 2.699, 4.67], [0.002, 5.382, 4.67], [0.001, -0.004, 4.672], [1.559, 2.687, 4.68], [3.108, 5.384, 4.675], [-6.208, 3.574, 5.276], [3.121, 3.588, 5.282], [-3.113, 3.591, 5.305], [-1.563, 6.263, 5.279], [-1.549, 0.908, 5.271], [-0.003, 3.591, 5.269], [1.551, 6.276, 5.298], [-0.004, 3.596, 7.142], [-1.54, 0.92, 7.144], [-1.585, 6.245, 7.153], [-6.201, 3.561, 7.157], [3.138, 3.592, 7.163], [1.553, 6.285, 7.189], [-3.125, 3.597, 7.2], [1.565, 2.692, 7.679], [-1.562, 8.032, 7.731], [3.135, 5.397, 7.756], [-1.556, 2.718, 7.786], [-0.025, 5.385, 7.785], [-4.657, 2.686, 7.843], [-3.112, 5.369, 7.904], [1.612, 2.674, 9.507], [-1.561, 7.977, 9.58], [3.236, 5.457, 9.608], [-0.084, 5.381, 9.645], [-1.562, 2.753, 9.659], [-4.708, 2.666, 9.764], [-3.163, 5.364, 9.867], [-6.294, 3.608, 10.175], [-1.433, 0.974, 10.246], [1.562, 6.197, 10.252], [0.097, 3.556, 10.264], [3.03, 3.662, 10.283], [-1.572, 6.264, 10.478], [-3.137, 3.514, 10.487], [1.622, 4.652, 11.708], [0.12, 1.612, 11.754], [-3.055, 2.933, 12.652], [-1.625, 6.309, 12.788], [3.91, 5.358, 13.356], [-5.767, 2.823, 13.408], [-0.493, 3.855, 13.44], [2.768, 2.77, 13.722], [1.324, 5.77, 14.6], [-0.264, 1.336, 14.71], [1.365, 3.271, 16.162], [-2.788, 1.76, 16.115], [-0.954, 6.998, 16.077], [-1.478, 4.241, 16.071], [-4.949, 3.526, 16.169], [4.012, 4.281, 16.175], [-0.304, 1.321, 17.52], [1.249, 5.816, 17.493], [3.74, 5.349, 18.904], [-0.423, 3.881, 18.871], [-5.825, 2.83, 18.904], [-1.832, 6.29, 18.907], [-3.026, 2.856, 18.918], [2.355, 2.915, 18.942], [-0.321, 1.334, 20.335], [1.231, 5.81, 20.321]]}, "structure_relaxed_in_r2scan": {"lattice_angstrom": [[6.212, 5.38, 0.0], [-7.765, 2.69, 0.0], [-0.24, -0.485, 36.915]], "species": ["Zr", "Zr", "Zr", "Ge", "Ge", "Ge", "Zr", "Zr", "Zr", "Zr", "Zr", "Ge", "Ge", "Ge", "Al", "Al", "Al", "Al", "Al", "Al", "Al", "N", "N", "N", "N", "N", "N", "N", "Al", "Al", "Al", "Al", "Al", "Al", "Al", "N", "N", "N", "N", "N", "N", "N", "Al", "Al", "Al", "Al", "Al", "Al", "Al", "N", "N", "N", "N", "N", "N", "N", "Al", "Al", "Al", "Al", "Al", "Al", "Al", "N", "N", "N", "N", "N", "N", "N", "Al", "Al", "Al", "Al", "Al", "Al", "Al", "N", "N", "N", "N", "N", "N", "N", "Al", "Al", "Al", "Al", "Al", "Al", "Al", "N", "N", "N", "N", "N", "N", "N", "Al", "Al", "Al", "Al", "Al", "Al", "Al", "N", "N", "N", "N", "N", "N", "N", "Al", "Al", "Al", "Al", "Al", "Al", "Al", "N", "N", "N", "N", "N", "N", "N", "Al", "Al", "Al", "Al", "Al", "Al", "Al", "N", "N", "N", "N", "N", "N", "N", "Zr", "Zr", "Zr", "Zr", "Ge", "Ge", "Ge", "Zr", "Zr", "Zr", "Ge", "Ge", "Ge", "Zr", "Zr", "Zr", "Zr", "Zr", "Ge", "Ge", "Ge", "Zr", "Zr", "Zr", "Zr", "Zr"], "cartesian_positions_angstrom": [[4.2, 4.811, -15.262], [-4.756, 4.033, -15.249], [-1.179, 4.758, -15.282], [-0.749, 7.531, -15.3], [-2.551, 2.285, -15.29], [1.593, 3.787, -15.288], [1.489, 6.321, -13.667], [-0.046, 1.838, -13.67], [2.832, 3.409, -12.697], [-1.65, 6.636, -12.721], [-2.838, 3.489, -12.685], [-5.584, 3.356, -12.586], [4.025, 5.876, -12.617], [-0.152, 4.339, -12.613], [-3.11, 5.388, -10.395], [-4.717, 2.694, -10.258], [3.142, 5.428, -10.257], [0.015, 5.332, -10.261], [-0.02, 0.062, -10.248], [1.514, 2.623, -10.25], [-1.475, 2.676, -10.262], [3.079, 3.591, -9.747], [-3.093, 3.565, -9.762], [-1.545, 6.293, -9.737], [1.551, 6.275, -9.683], [-6.234, 3.573, -9.566], [-1.543, 0.924, -9.577], [0.026, 3.568, -9.584], [3.095, 3.582, -7.8], [-3.095, 3.581, -7.807], [-1.555, 6.286, -7.797], [1.552, 6.275, -7.772], [-6.218, 3.581, -7.702], [-1.551, 0.905, -7.709], [0.008, 3.582, -7.713], [-3.108, 5.378, -7.223], [-4.64, 2.688, -7.179], [3.098, 5.367, -7.18], [-0.007, 5.392, -7.179], [-1.56, 2.703, -7.149], [1.567, 2.691, -7.145], [-1.56, 8.056, -7.143], [-4.648, 2.688, -5.273], [-3.107, 5.378, -5.294], [-1.559, 2.697, -5.257], [-0.004, 5.387, -5.273], [-0.003, -0.009, -5.254], [1.562, 2.693, -5.255], [3.101, 5.373, -5.273], [-6.208, 3.582, -4.684], [3.115, 3.586, -4.681], [-3.108, 3.594, -4.681], [-1.559, 6.268, -4.681], [-1.558, 0.897, -4.684], [0.002, 3.59, -4.683], [1.553, 6.276, -4.685], [-6.212, 3.586, -2.781], [3.106, 3.586, -2.781], [-3.106, 3.586, -2.781], [-1.553, 6.276, -2.781], [-1.553, 0.897, -2.781], [0.0, 3.586, -2.781], [1.553, 6.276, -2.781], [-4.659, 2.69, -2.193], [-3.106, 5.38, -2.193], [-1.553, 2.69, -2.193], [0.0, 5.38, -2.193], [0.0, 0.0, -2.193], [1.553, 2.69, -2.193], [3.106, 5.38, -2.193], [-4.659, 2.69, -0.294], [-3.106, 5.38, -0.294], [-1.553, 2.69, -0.294], [0.0, 5.38, -0.294], [0.0, 0.0, -0.294], [1.553, 2.69, -0.294], [3.106, 5.38, -0.294], [-6.212, 3.586, 0.294], [3.106, 3.586, 0.294], [-3.106, 3.586, 0.294], [-1.553, 6.276, 0.294], [-1.553, 0.897, 0.294], [0.0, 3.586, 0.294], [1.553, 6.276, 0.294], [-6.212, 3.586, 2.193], [3.106, 3.586, 2.193], [-3.106, 3.586, 2.193], [-1.553, 6.276, 2.193], [-1.553, 0.897, 2.193], [0.0, 3.586, 2.193], [1.553, 6.276, 2.193], [-4.659, 2.69, 2.781], [-3.106, 5.38, 2.781], [-1.553, 2.69, 2.781], [0.0, 5.38, 2.781], [0.0, 0.0, 2.781], [1.553, 2.69, 2.781], [3.106, 5.38, 2.781], [-4.657, 2.686, 4.682], [-3.11, 5.374, 4.67], [-1.558, 2.699, 4.68], [0.001, 5.383, 4.68], [-0.0, -0.004, 4.683], [1.557, 2.686, 4.693], [3.106, 5.383, 4.689], [-6.207, 3.573, 5.266], [3.12, 3.587, 5.268], [-3.115, 3.592, 5.287], [-1.564, 6.263, 5.26], [-1.548, 0.908, 5.257], [-0.003, 3.592, 5.254], [1.55, 6.28, 5.284], [-0.005, 3.597, 7.147], [-1.539, 0.92, 7.152], [-1.584, 6.243, 7.152], [-6.198, 3.559, 7.17], [3.133, 3.59, 7.172], [1.55, 6.287, 7.198], [-3.125, 3.598, 7.201], [1.559, 2.688, 7.658], [-1.558, 8.031, 7.701], [3.13, 5.397, 7.713], [-1.558, 2.72, 7.749], [-0.025, 5.383, 7.75], [-4.652, 2.688, 7.825], [-3.112, 5.372, 7.86], [1.595, 2.677, 9.512], [-1.562, 7.99, 9.575], [3.222, 5.458, 9.586], [-0.067, 5.375, 9.637], [-1.55, 2.743, 9.646], [-4.707, 2.66, 9.786], [-3.166, 5.369, 9.854], [-6.292, 3.608, 10.156], [-1.442, 0.965, 10.166], [1.554, 6.192, 10.194], [0.083, 3.562, 10.205], [3.033, 3.661, 10.216], [-1.573, 6.265, 10.422], [-3.117, 3.531, 10.446], [1.675, 4.626, 11.718], [0.127, 1.63, 11.787], [-2.986, 3.129, 12.618], [-1.649, 6.293, 12.687], [3.955, 5.383, 13.277], [-5.743, 2.851, 13.412], [-0.43, 3.912, 13.443], [2.772, 2.852, 13.658], [1.402, 5.831, 14.537], [-0.245, 1.373, 14.675], [1.393, 3.326, 16.134], [-2.763, 1.81, 16.081], [-0.929, 7.027, 15.974], [-1.43, 4.283, 16.078], [-4.926, 3.587, 16.124], [4.05, 4.269, 16.103], [-0.269, 1.351, 17.435], [1.269, 5.857, 17.41], [3.761, 5.414, 18.851], [-0.394, 3.912, 18.826], [-5.791, 2.854, 18.864], [-1.818, 6.324, 18.852], [-3.003, 2.93, 18.892], [2.399, 2.95, 18.871], [-0.279, 1.376, 20.272], [1.248, 5.835, 20.259]]}}], "run_times": ["structure search with the learned potential PET-MAD (166 atoms): 775 s on 16 vCPUs (AMD EPYC).", "r²SCAN relaxation in our DFT code (166 atoms): 201 s on 16 vCPUs (AMD EPYC).", "r²SCAN single point in our DFT code (166 atoms): 378 s on 16 vCPUs (AMD EPYC)."]}